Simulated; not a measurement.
{"formula": "NH4CdBr3", "space_group": "Pnma", "property": "electronic permittivity and Born charges", "method": {"name": "HSE06 perturbation theory, with the ions held, on the structure from r²SCAN+rVV10", "program": "dft", "known_error": "In our tests of HSE06 on 19 crystals without moments, the electronic permittivity was typically 2% from the measured one, and at worst 35% too low, but no tested crystal was molecular or hydrogen-bonded."}, "notes": ["The indices and the reflectance, at normal incidence, hold well below the gap and above the vibrations, and the polarisability is by Clausius and Mossotti's relation. A single permittivity is a mean over directions, and the single index and the reflectance follow from the mean electronic permittivity. The principal indices are listed lowest first, and the birefringence is their spread.", "Tensors have x along a and y in the plane of a and b, and a Born tensor is that of the atom at its site's listed position, with a row for each direction of the field. An element's sites are numbered in the structure's order.", "The remaining notes are on the crystal's structure and ground state.", "The gap in r²SCAN+rVV10 is typically 20 to 30% too narrow, by our tests."], "caution": "Some of these results are doubtful; see the notes after them.", "structure": {"cell": {"a": 9.53, "b": 4.134, "c": 15.418}, "sites": [["N", "4c", 0.0512, 0.25, 0.1743], ["H", "4c", 0.0801, 0.25, 0.1104], ["H", "4c", 0.1381, 0.25, 0.2134], ["H", "8d", -0.011, 0.0517, 0.1868], ["Cd", "4c", 0.3372, 0.25, 0.9443], ["Br", "4c", 0.2198, 0.25, 0.7854], ["Br", "4c", 0.3321, 0.25, 0.5055], ["Br", "4c", 0.475, 0.25, 0.1047]], "relaxed_in": "r²SCAN+rVV10", "starting_structure": "a calculated one from the Materials Project"}, "values": {"electronic_permittivity": 3.41, "refractive_index": 1.85, "principal_refractive_indices": [1.805, 1.848, 1.886], "birefringence": 0.081, "reflectance_below_the_gap": 0.088, "electronic_polarisability_Å3_per_formula_unit": 16.1, "electronic_permittivity_tensor": [[3.41, 0, 0], [0, 3.56, 0], [0, 0, 3.26]], "born_charges_e": [{"site": "N", "mean": -0.81, "tensor": [[-1.02, 0, 0.1], [0, -0.85, 0], [-0.05, 0, -0.57]]}, {"site": "H1", "mean": 0.52, "tensor": [[0.47, 0, -0.16], [0, 0.51, 0], [-0.12, 0, 0.6]]}, {"site": "H2", "mean": 0.53, "tensor": [[0.52, 0, 0.17], [0, 0.53, 0], [0.22, 0, 0.53]]}, {"site": "H3", "mean": 0.54, "tensor": [[0.78, 0.39, -0.1], [0.33, 0.55, -0.08], [0.01, -0.01, 0.29]]}, {"site": "Cd", "mean": 2.43, "tensor": [[2.28, 0, 0.28], [0, 2.84, 0], [0.24, 0, 2.17]]}, {"site": "Br1", "mean": -1.21, "tensor": [[-1.32, 0, -0.14], [0, -1.04, 0], [-0.2, 0, -1.27]]}, {"site": "Br2", "mean": -1.29, "tensor": [[-1.23, 0, -0.28], [0, -1.73, 0], [-0.25, 0, -0.92]]}, {"site": "Br3", "mean": -1.25, "tensor": [[-1.24, 0, -0.18], [0, -1.38, 0], [-0.15, 0, -1.12]]}]}, "ground_state": {"method": "r²SCAN+rVV10", "program": "dft", "energy_above_hull_meV_per_atom": 0, "magnetic_order": "none"}, "notes_on_the_results": {"notes": ["Those differ slightly, which adds to the error of any difference between the runs, and can by itself fail a check.", "The field's k-mesh was a little too coarse. So HSE06's response is corrected by two thirds of the change that r²SCAN shows from that mesh to a converged one, since HSE06's electronic permittivity changed by about that share in our tests. Uncorrected, the mean electronic permittivity is 3.38.", "The structure's stability wasn't tested in HSE06. In r²SCAN+rVV10 a vibration at Γ is imaginary, at 160i cm⁻¹."]}, "run_times": {"this_property": ["HSE06 single point (36 atoms, 6 k-points): 14 s on 16 vCPUs (AMD EPYC).", "HSE06 DFPT permittivity and Born charges with their ground state (36 atoms, 6 k-points): 26 min on 32 vCPUs (Intel Xeon).", "r²SCAN DFPT permittivity and Born charges with their ground state (36 atoms, 6 k-points): 52 s on 16 vCPUs (AMD EPYC).", "r²SCAN DFPT permittivity and Born charges with their ground state (36 atoms, 16 k-points, further k-points of its own for the field's response): 36 s on 16 vCPUs (AMD EPYC).", "Together these used 14 vCPU-hours."]}}